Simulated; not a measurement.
{"formula": "Cr4Al3", "space_group": "I4/mmm", "property": "magnetocrystalline anisotropy and orbital moments", "method": {"name": "r²SCAN with spin–orbit coupling, in the projected form, by second variation, summed by tetrahedra", "program": "dft", "known_error": "On 20 ferromagnetic metals in our tests, given their measured structures and orders, it had the measured easy direction for 16 and the anisotropy constant within a factor of two for 10, but another order can reverse its sign. r²SCAN has no unique form for spins that can tilt. On 60 random magnets with small cells, in the DFT code but with smearing, older PAW data and coarser k-meshes, the spin–orbit part in its multicollinear form, which we trust less, differed from the projected form's by a median of 21%, and had the other sign for 6. In the projected form, second variation came within 10% of self-consistent runs for 56 of the 58 of those that had both."}, "notes": ["The anisotropy is for 0 K, and includes the dipolar energy. We haven't tested the orbital moments against measurements.", "The remaining notes are on the crystal's structure and ground state.", "r²SCAN puts the magnetic metals Cr, Fe and Co too low in energy beside many of their compounds, so one that has been made can seem unstable, most of all where that element is among its competing phases.", "r²SCAN can give a metal moments that are too large, or that the real one lacks, and can choose the wrong order."], "structure": {"cell": {"a": 3.016, "c": 20.786}, "sites": [["Cr", "4e", 0, 0, 0.1386], ["Cr", "4e", 0, 0, 0.4257], ["Al", "2a", 0, 0, 0], ["Al", "4e", 0, 0, 0.2902]], "relaxed_in": "r²SCAN", "starting_structure": "a calculated one from the Alexandria database"}, "values": {"anisotropy_constant_MJ_per_m3": 0.24, "anisotropy_energy_meV_per_magnetic_atom": 0.036, "easy_axis": "c", "direction_is_clear_of_the_k_point_error": true, "orbital_moments_μB": {"spins along c": {"Cr1": -0.004, "Cr2": -0.008}, "spins along a": {"Cr1": -0.003, "Cr2": -0.007}}}, "ground_state": {"method": "r²SCAN", "program": "dft", "energy_above_hull_meV_per_atom": 84, "magnetic_order": "antiferromagnetic"}, "notes_on_the_results": {"notes": ["In the calculated order, spins are opposed in all of the Cr1–Cr2 pairs at 2.52 Å and in none of the Cr1–Cr1 pairs at 3.02 Å. An element's sites are numbered as they come in the structure. The real crystal's pattern can be another.", "Spin–orbit coupling is added to the collinear state by second variation. In r²SCAN the spin moments within atomic spheres are Cr1 ±2.17, Cr2 ±2.37, Al1 ±0.08, Al2 ±0.05 μB.", "The easy axis is c. Spins at right angles to it, along a, cost 0.0361 meV per magnetic atom more, so K = 0.245 MJ/m³, to within about 0.005 from the k-points and how they are summed.", "In meV per magnetic atom, the energy along a less that along c is made of +0.062 from spin–orbit coupling in second variation with smearing, +0.001 from removing the smearing and −0.027 from the dipolar fields between the atoms (without a sample's shape). Half the change in each element's spin–orbit energy is Cr +0.063, Al −0.001. That splits what two elements cause together equally between them, and would add up to the first part if second order were exact.", "Orbital moments are means over a site's atoms, projected on orthogonalised (Löwdin) atomic orbitals, in second variation, and positive where parallel to the atom's spin.", "The dipolar part is summed over the spin density of the run without spin–orbit coupling. It leaves out each atom's field on itself, taking an atom to be all the points that lie nearest to it. With touching spheres as the atoms, it would be −0.025 meV per magnetic atom, in place of −0.027.", "In its projected form, r²SCAN sees the spin density only along the direction that is being tested, so a tilt of the spins away from that direction has no exchange field.", "The finest k-mesh has 1,568 points. The directions' energies are summed on it by tetrahedra, which have no smearing but converge more slowly with the k-mesh. The density, the spin and orbital moments and the elements' shares have a Gaussian smearing of 0.1 eV. The PAW data and the cutoff, of 528 eV, are the defaults of the DFT code."]}, "run_times": {"this_property": ["r²SCAN single point (14 atoms, 196 k-points, spin-polarised): 33 s on 4 vCPUs (Intel Xeon).", "NumPy and SciPy, dipolar sum over the spin density: 11 s on 4 vCPUs (Intel Xeon).", "r²SCAN single point with force-theorem magnetic anisotropy, continued from the converged state, 2 runs (14 atoms, 196 k-points, spin-polarised): 2.5 min and 7.8 min (1,568-point k-mesh for the non-self-consistent bands) on 4 vCPUs (Intel Xeon).", "Together these used 44 vCPU-minutes."]}}